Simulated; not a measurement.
{"step": "NH3* + I* → NH2* + HI*", "face": "CoSi₂(111)", "about": "Part of a network of reactions for the thermal atomic layer deposition of CoSi2 on itself. The slab was cut from the crystal at rev-vdW-DF2's lattice (a = 5.349 Å), and is 10.7 Å thick, with its lowest 50% of atoms held and Si outermost. In rev-vdW-DF2 it had the lowest surface energy of 18 endings of 9 low-index faces that aren't polar, each in its smallest cell, at chemical potentials midway between those of the film's equilibria with its two neighbouring solids. In rev-vdW-DF2's tests of this slab with Cl, CO and an adatom, a finer k-mesh than the energies' moved an energy of adsorption by up to 0.02 eV (1.6%), a wider cell (where the site was the same) by 0.01 eV (1.2%), and more held layers by 0.09 eV (7.5%), where the percentages are of those energies' mean size.", "method": "Plane-wave PAW DFT in our DFT code. rev-vdW-DF2 made the structures and vibrations, from starts that learned potentials proposed, and r²SCAN+rVV10, optB88-vdW and RPBE are single points on those structures. optB88-vdW is close kin to rev-vdW-DF2, so their agreement shows little, and RPBE has no dispersion, so it binds large fragments too weakly. A star marks what is adsorbed. Each fragment is alone in its cell on a clean face, where a film that grows is crowded and rough. Energies are electronic, with no zero-point energy unless they say so. The slab is Co36Si72, with its lowest 54 atoms held, in a cell of 1.12 nm² by 27.5 Å, with a dipole correction. Its k-mesh is 2×2 shifted for structures and 3×3 shifted for energies, which are extrapolated from a Gaussian smearing of 0.2 eV. Each energy had a search for lower electronic states. rev-vdW-DF2's also tested for a magnet, and the other methods have spin only where it found one. Wavenumbers are with the slab held still, so by the reduced mass the stretch of a bond to one of its atoms is too low, by up to about half where that atom is much the lighter. Reactants and products are each at their lowest found, and apart, from runs that aren't among those timed here. Atoms count as bonded within 1.22 times the sum of their covalent radii plus 0.1 Å, and hollows of different stacking aren't told apart.", "search": "The learned potential PET-MAD began 18 scans and 40 guesses with the bonds half made, and refined the lowest, which it also tried at 24 other places. Another learned potential climbed from 32 copies of the lowest tops. DFT tried 4 of the lowest paths, and a lower one may exist. Moves between sites and conformers are taken to be faster than the step. One calculator jumped between all these structures, which is the likely cause of any warning on its trajectory's energy.", "known_errors": ["Against 15 barriers of small molecules on Ru, Rh, Ir and NiAl, derived from measurements (three are those of functionals that match molecular beams, one of them RPBE), the mean absolute error was 0.41 eV (46% of the mean size) in rev-vdW-DF2, 0.50 (55%) in r²SCAN+rVV10, 0.35 (39%) in optB88-vdW and 0.16 (18%) in RPBE. On average rev-vdW-DF2 put the 7 from the gas 0.56 eV (77%) too low, the 5 splittings on the surface 0.29 eV (31%) too low and the 3 recombinations 0.28 eV (22%) too high. In rev-vdW-DF2, 29 differences between them of over 0.2 eV (0.87 on average) were 58% off, and 86% had the right sign. So rev-vdW-DF2 missed our pass mark (0.2 eV and 25%, with differences under 50% off and 85% right in sign). RPBE met it. Trends between faces are barely tested. No measured case had a halogen, a precursor or a large ligand, or was on Mo or a silicide.", "A random 162 steps were searched again on PET-MAD alone, about three times as hard and from another seed. In rev-vdW-DF2 its top was over 0.1 eV lower (about 14% of a typical barrier) in 24, and that much higher in 11. Only 10 of the lower ones were converged saddles that lead to the products, and those were at most 0.5 eV lower.", "As a test of the program alone, VASP made r²SCAN+rVV10 single points on the same structures for 1099 steps of smaller fragments without spin. Its barriers differed from our DFT code's by a mean 0.004 eV (0.6% of their mean size), and by at most 0.03."], "outcome": "The top is a saddle that was converged on DFT's forces, with a negative curvature along its mode. DFT relaxations from its two sides gave the structures before and after it. Those could stop at 0.05 eV/Å, so either may be a shelf and no true minimum.", "top_above_the_reactants_eV": {"rev-vdW-DF2": 1.51, "r²SCAN+rVV10": 1.71, "optB88-vdW": 1.41, "RPBE": 1.44, "range": "0.30 eV, 20% of their mean size (0.30 eV without RPBE)"}, "reaction_energy_eV": {"rev-vdW-DF2": 1.1, "r²SCAN+rVV10": 1.28, "optB88-vdW": 1.03, "RPBE": 1.05, "range": "0.25 eV, 22% of their mean size (0.25 eV without RPBE)", "signs": "agree"}, "rates": {"about": "By transition-state theory, at kT/h over the highest in free energy of the top and the two sides, with no tunnelling, diffusion or count of equivalent paths. Where two fragments meet, a constant is per site, and is to be multiplied by both coverages. The adsorbate's atoms vibrate harmonically on a rigid slab, with imaginary modes and those under 50 cm⁻¹ raised to that, which understates the entropy of what is loosely bound.", "°C": [200, 300, 400], "forward": {"rev-vdW-DF2_zero_point_change_to_the_top_eV": -0.19, "rev-vdW-DF2_prefactor_over_the_top_at_300_°C_per_s": "2.1e+12", "log10_rate_constant_per_s": {"rev-vdW-DF2": [-1.9, 0.7, 2.4], "r²SCAN+rVV10": [-3.9, -1.1, 1.0], "optB88-vdW": [-0.8, 1.5, 3.2], "RPBE": [-1.0, 1.3, 3.0], "range": [3.1, 2.6, 2.2], "range_without_RPBE": [3.1, 2.6, 2.2]}}, "backward": {"rev-vdW-DF2_zero_point_change_to_the_top_eV": -0.04, "rev-vdW-DF2_prefactor_over_the_top_at_300_°C_per_s": "4.8e+12", "log10_rate_constant_per_s": {"rev-vdW-DF2": [8.7, 9.4, 9.9], "r²SCAN+rVV10": [8.5, 9.2, 9.8], "optB88-vdW": [8.9, 9.6, 10.1], "RPBE": [8.9, 9.6, 10.1], "range": [0.4, 0.4, 0.3], "range_without_RPBE": [0.4, 0.4, 0.3]}}}, "in_rev-vdW-DF2": {"apart": {"NH3*": "N to 1 Si", "I*": "I to 1 Co and 1 Si", "HI*": "no bond to the slab", "NH2*": "N to 1 Co and 1 Si"}, "along_the_path": {"before": {"eV_against_the_top_on_the_structures_mesh": -1.41, "parting_N1–H4_Å": 1.04, "forming_H4–I5_Å": 2.63, "bonded": "N to 1 Si; I to 1 Si"}, "top": {"eV_against_the_top_on_the_structures_mesh": 0.0, "parting_N1–H4_Å": 1.96, "forming_H4–I5_Å": 1.67, "bonded": "N to 1 Si"}, "after": {"eV_against_the_top_on_the_structures_mesh": -0.44, "parting_N1–H4_Å": 3.22, "forming_H4–I5_Å": 1.7, "bonded": "N to 1 Co and 1 Si"}}, "at_the_top": {"bonds_to_the_slab_Å": {"N1–Si(s)": [1.77]}, "own_bonds_Å": {"N1–H2": 1.02, "N1–H3": 1.02, "H4–I5": 1.67}, "bader_charge_e": -0.65, "bader_charges_e": {"N1": -1.41, "H2": 0.39, "H3": 0.39, "H4": 0.03, "I5": -0.05}, "work_function_eV": {"clean": 5.15, "with_it": 4.87}, "largest_move_of_a_slab_atom_Å": 0.09, "wavenumbers_cm-1": "180i 10 26 35 142 334 415 570 581 587 757 1492 1752 3373 3481", "structure_Å": "N1 0.00 0.00 1.60; H2 -0.85 -0.31 2.07; H3 0.83 -0.50 1.93; H4 0.48 1.63 2.58; I5 1.07 3.02 3.31; Si(s) -0.06 0.70 -0.02"}}, "run_times": ["a search for a fragment's poses with the learned potential PET-MAD (112 atoms): 198 s on 16 vCPUs (AMD EPYC).", "a search for a step's saddles with the learned potential PET-MAD (113 atoms): 3,825 s on 16 vCPUs (AMD EPYC).", "rev-vdW-DF2 search for a saddle and its ends in our DFT code, with the learned potential PET-MAD choosing the steps, 2 runs (113 atoms): 582 to 1,024 s each on 16 vCPUs (AMD EPYC).", "rev-vdW-DF2 relaxation of a slab in our DFT code (108 atoms): 32 s on 16 vCPUs (AMD EPYC).", "rev-vdW-DF2 single point on a slab in our DFT code, with a search for lower electronic states, 3 runs (108 to 113 atoms): 19 to 356 s each on 16 vCPUs (AMD EPYC).", "r²SCAN+rVV10 single point on a slab in our DFT code, with a search for lower electronic states, 2 runs (108 to 113 atoms): 115 to 177 s each on 16 vCPUs (AMD EPYC).", "optB88-vdW single point on a slab in our DFT code, with a search for lower electronic states, 2 runs (108 to 113 atoms): 45 to 90 s each on 16 vCPUs (AMD EPYC).", "RPBE single point on a slab in our DFT code, with a search for lower electronic states, 2 runs (108 to 113 atoms): 34 to 48 s each on 16 vCPUs (AMD EPYC).", "searches for saddles and their ends with a learned potential, and not DFT (113 atoms): 30 s on one shared H100.", "rev-vdW-DF2 force constants of an adsorbate by finite differences in our DFT code (113 atoms): 323 s on 16 vCPUs (AMD EPYC)."]}